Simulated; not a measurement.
{"formula": "FeTi(PO4)2", "space_group": "P2_1/m", "property": "magnetic ground state among collinear orders", "method": {"name": "r²SCAN+U (U = 2.5 eV on Fe and 1.4 eV on Ti)", "program": "dft", "known_error": "On oxides and halides with a U in our tests, it told rightly whether a magnet has a net moment or is an antiferromagnet in 158 of 184, missed measured ordered moments by 0.3 μB on average, and gave an order to 10 of 11 that really have none. Its competing phases and elements may have used any of our builds. Put on one zero, their energies agreed within 0.13 meV per atom in nine of ten, but about one magnetic run in fifty ended in another state."}, "notes": ["The moments are spins alone, and a site's is that within a sphere whose radius is about 0.4 of its atom's shortest bond.", "In our tests on oxides, the gap in r²SCAN with a U missed measured ones by 0.5 eV on average, and was about as often too wide as too narrow."], "caution": "Some of these results are doubtful; see the notes after them.", "structure": {"cell": {"a": 4.913, "b": 5.904, "c": 9.848, "beta": 90.04}, "sites": [["Fe", "2e", 0.0439, 0.25, 0.271], ["Ti", "2e", 0.4518, 0.25, 0.7747], ["P", "2e", 0.5737, 0.25, 0.0929], ["P", "2e", 0.8717, 0.25, 0.5978], ["O", "2e", 0.1699, 0.25, 0.6437], ["O", "2e", 0.2698, 0.25, 0.1069], ["O", "2e", 0.6511, 0.25, 0.9411], ["O", "2e", 0.8506, 0.25, 0.4467], ["O", "4f", 0.2859, 0.5523, 0.3317], ["O", "4f", 0.2881, 0.543, 0.8357]], "relaxed_in": "r²SCAN+U (U = 2.5 eV on Fe and 1.4 eV on Ti)", "starting_structure": "a calculated one from the Materials Project"}, "values": {"magnetic_order": "antiferromagnetic", "kind_of_order_is_decided_in_this_method": true, "net_moment_μB_per_formula_unit": 0.0, "site_moments_μB": {"Fe": [3.38, -3.38]}, "list_of_orders": [{"order": "the ground state's order (spins opposed in all of the Fe–Fe pairs at 4.91 Å, half at 5.41 Å and half at 6.11 Å)", "energy_meV_per_magnetic_atom": -2.5}, {"order": "spins opposed in none of the Fe–Fe pairs at 4.91 Å, half at 5.41 Å and half at 6.11 Å", "energy_meV_per_magnetic_atom": -2.1}, {"order": "spins opposed in all of the Fe–Fe pairs at 4.91 Å, all at 5.41 Å and none at 6.11 Å", "energy_meV_per_magnetic_atom": -1.0}, {"order": "spins opposed in all of the Fe–Fe pairs at 4.91 Å, all at 5.41 Å and all at 6.11 Å", "energy_meV_per_magnetic_atom": -0.9}, {"order": "parallel spins", "energy_meV_per_magnetic_atom": 0}]}, "ground_state": {"method": "r²SCAN+U", "program": "dft", "energy_above_hull_meV_per_atom": 26}, "notes_on_the_results": {"notes": ["By their coarse meshes of k-points, the list's energies can be several meV off.", "Another structure of this formula, one from the Materials Project in space group R3, lies 7 meV per atom below the crystal.", "Spins are opposed in all of the Fe–Fe pairs at 4.91 Å and in half at 5.41 Å. The spins form (110) layers 1.6 to 2.2 Å apart, two up and two down.", "This is the lowest state found from 11 collinear starts. The list's distances and energies, per Fe, are from rougher runs with fewer k-points, on the structure relaxed from parallel spins. With the full k-points, and relaxed only where that promised a gain, this state lies 2.5 meV per Fe below parallel spins. Relaxing this order promised next to no gain, so its structure is the one to which the parallel start relaxed. The list leaves out further states, from −0.7 up.", "The electrons with a U may settle in several states, and this is the lowest that a search found in this cell."]}}